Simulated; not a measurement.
{"formula": "Ba7CoV6O21Cl4", "space_group": "Cmcm", "property": "orbital make-up of the electronic states", "method": {"name": "r²SCAN+U (U = 2.3 eV on Co and 1 eV on V), with Löwdin's projections of the states", "program": "our DFT code", "known_error": "In our tests on eleven compounds of Cr to Ni, VASP's U, which acts on other orbitals than our DFT code's, gave the d states 1 to 9 points more of the valence edge, in one made the lowest empty state another band's, and moved the d states' centre up by up to 0.4 eV and the anion's p down by up to 0.6 in the five where those were compared, while another choice of orbitals often changes a share by 10 to 60% of itself."}, "notes": ["Our DFT code projects the states on free atoms' orbitals, made orthogonal by Löwdin's method, and our own script averages over energy, so counts and shares are approximate.", "A shell's centre is the mean energy of the middle 80% of its filled states, over all its element's atoms, and its marks are the means around their 10% and 90% points. Its count includes its share of the bonds, so a formally empty shell has one too.", "What a shell has below the lowest energy that is counted, as in the 2s bands of N, O and F, is left out, so its count can be short.", "Energies are from the valence-band top, and states are counted down to −12 eV, or −17 for Ba 5p. A shell may have gaps between its marks, so its centre is a mean and needn't be a level. Weight in a distant band can pull a mark far out, and the centre too.", "The U lowers the filled states of the shell that it acts on and raises the empty ones, so these figures depend on its size.", "The shares of the highest filled and the lowest empty state are means over any states that are degenerate with them. Those within 0.3 eV can differ, since a flatter band nearby can outweigh that state.", "The rest of the states lies in shells that aren't named, such as most elements' outer s, or in no orbital, as between the atoms. Most metals' empty p shells aren't projected on, so their neighbours' counts and shares take in part of that weight.", "The empty d shell of Ba is projected on for the shares, and not for the counts.", "The d shell of Ba is wide enough to take in part of the neighbours' states, so its weight in the filled states can be too high.", "These states are calculated without spin–orbit coupling, which would split Ba 5p.", "The remaining notes are on the crystal's structure and ground state.", "In our tests on oxides, the gap in r²SCAN with a U missed measured ones by 0.5 eV on average, and was about as often too wide as too narrow.", "r²SCAN+U can choose the wrong magnetic order, or give one to a crystal that really has none."], "caution": "The crystal's structure or ground state is in some doubt; see the notes after the results.", "structure": {"cell": {"a": 16.756, "b": 10.601, "c": 14.803}, "sites": [["Ba", "4c", 0, 0.1377, 0.25], ["Ba", "8g", 0.1524, 0.6948, 0.25], ["Ba", "16h", 0.1459, 0.3087, 0.0381], ["Co", "4a", 0, 0, 0], ["V", "8f", 0, 0.492, 0.1375], ["V", "16h", 0.1711, 0.0035, 0.1316], ["O", "4c", 0, 0.5565, 0.25], ["O", "8f", 0, 0.3332, 0.1263], ["O", "8g", 0.1464, 0.98, 0.25], ["O", "16h", 0.085, 0.4552, 0.5914], ["O", "16h", 0.0885, 0.0737, 0.0852], ["O", "16h", 0.1942, 0.1378, 0.588], ["O", "16h", 0.2468, 0.1037, 0.1171], ["Cl", "8f", 0, 0.183, 0.6105], ["Cl", "8g", 0.1647, 0.3265, 0.25]], "relaxed_in": "r²SCAN+U (U = 2.3 eV on Co and 1 eV on V)", "starting_structure": "a calculated one from the Materials Project"}, "values": {"filled_shells": {"Ba 5p": {"electrons_per_atom": 5.9, "centre_eV": -10.62, "lower_mark_eV": -11.1, "upper_mark_eV": -9.7}, "Co 3d": {"electrons_per_atom": 7.1, "centre_eV": -2.31, "lower_mark_eV": -4.7, "upper_mark_eV": -0.1}, "V 3d": {"electrons_per_atom": 2.9, "centre_eV": -3.43, "lower_mark_eV": -4.5, "upper_mark_eV": -2.3}, "O 2p": {"electrons_per_atom": 4.9, "centre_eV": -2.47, "lower_mark_eV": -4.1, "upper_mark_eV": -0.9}, "Cl 3p": {"electrons_per_atom": 5.8, "centre_eV": -1.27, "lower_mark_eV": -2.7, "upper_mark_eV": -0.6}}, "shares_within_0.3_eV_of_the_valence_band_top_percent": {"Co 3d": 45, "O 2p": 31, "Cl 3p": 18, "V 3d": 2, "Ba 5d": 1, "the rest": 2}, "shares_within_0.3_eV_of_the_conduction_band_bottom_percent": {"V 3d": 70, "O 2p": 23, "Ba 5d": 3, "Co 3d": 1, "the rest": 3}, "shares_of_the_highest_filled_state_percent": {"Co 3d": 69, "O 2p": 23, "Cl 3p": 5, "V 3d": 2, "Ba 5d": 1, "the rest": 1}, "shares_of_the_lowest_empty_state_percent": {"V 3d": 67, "O 2p": 19, "Co 3d": 8, "Ba 5d": 2, "the rest": 3}, "other_spins_edge_below_the_valence_band_top_eV": 0.12, "other_spins_edge_above_the_conduction_band_bottom_eV": 0.05, "top_and_bottom_have_opposite_spins": false}, "ground_state": {"method": "r²SCAN+U", "program": "our DFT code", "energy_above_hull_meV_per_atom": 0, "magnetic_order": "ferromagnetic", "kind_of_order_is_decided_in_this_method": false}, "notes_on_the_results": {"notes": ["The highest energy at which Ba 5p holds most of the states is −10.09 eV, and the next band begins 5.15 eV above that.", "The remaining notes are on the crystal's structure and ground state.", "The magnetic order is undecided, since the lowest states are too close to rank with confidence. The spins lie 7.4 Å or more apart and hardly couple, so they would be paramagnetic at all but the lowest temperatures.", "The gap depends on the order: in r²SCAN+U and on the same k-points, another state, with opposed spins and no net moment, has a gap that is 0.05 eV wider.", "The electrons with a U may settle in several states, and this is the lowest that a search found in this cell."]}, "run_times": {"this_property": ["Our DFT code, r²SCAN+U single point with density of states, 2 runs (78 atoms, 3×3×3 k-mesh, 196-point k-mesh for the density of states, spin-polarised): 27 to 29 min each on 16 vCPUs (Intel Xeon).", "Of these, the runs added for the analysis of the shells (methods run: r²SCAN+U) used 7.2 vCPU-hours.", "Of these, the runs added for the analysis of the band edges (methods run: r²SCAN+U) used 7.6 vCPU-hours.", "A calculation may also rest on runs that weren't added for it."]}}